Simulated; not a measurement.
{"formula": "BiMg2O2(PO4)", "space_group": "Cmcm", "property": "surface energy and band edges", "of": {"face": "(0 1 0)", "termination": "half a plane of O, with BiMg2 at 1.15 Å beneath it as cut"}, "method": {"name": "r²SCAN on a slab, with HSE06 for the band edges that are marked so", "program": "dft", "known_error": "In our tests on ten faces, ionisation energies were on average 0.4 eV off in HSE06 and 0.8 in r²SCAN, and up to 1.1 and 1.7 too low (MgO), and seven faces' affinities 0.3 and 0.4 eV off on average, and up to 0.9 and 1.2; the surface energy is untested."}, "notes": ["The band edges are the crystal's own, and leave out the face's states in the gap.", "The cut leaves half of one plane on each side, and a face that ends in a whole plane can have very different values.", "The cut breaks 9.7 Bi–O (2.21 Å) and 9.7 Mg–O (2.04 Å) bonds per nm², for the two new faces together.", "The slab is bare and stoichiometric. A learned potential (PET-OMat) chose its cut and starting positions, from which r²SCAN relaxed it, with its middle held. A reconstruction may have been missed.", "The remaining notes are on the crystal's structure and ground state.", "With spin–orbit coupling a gap in r²SCAN is usually too narrow, so it needn't be nearer the real one than the gap without."], "caution": "Some of these results are doubtful; see the notes after them.", "structure": {"cell": {"a": 7.802, "b": 11.938, "c": 5.285}, "sites": [["Bi", "4c", 0, 0.0969, 0.25], ["Mg", "8g", 0.1954, 0.4037, 0.25], ["P", "4c", 0, 0.698, 0.25], ["O", "8e", 0.1712, 0, 0], ["O", "8f", 0, 0.3764, 0.5079], ["O", "8g", 0.1622, 0.7691, 0.25]], "relaxed_in": "r²SCAN", "starting_structure": "a calculated one from the Materials Project", "slab": {"atoms": 60, "thickness_A": 17.9, "surface_cell": {"a": 5.28, "b": 7.8, "gamma": 90.0}}}, "values": {"surface_energy_J_per_m2": 1.25, "ionisation_energy_eV": 5.18, "electron_affinity_eV": 0.88, "ionisation_energy_hse06_eV": 5.66, "electron_affinity_hse06_eV": 0.59, "gap_at_face_eV": 1.94, "empty_surface_states_below_conduction_bottom_eV": 2.36, "tensile_surface_stress_averaged_over_directions_N_per_m": 0.0, "outer_atoms_move_out_from_slab_middle_A": {"O": 0.33}}, "ground_state": {"method": "r²SCAN", "program": "dft", "energy_above_hull_meV_per_atom": 0, "magnetic_order": "none"}, "notes_on_the_results": {"notes": ["Relaxing moves Bi atoms by up to 2.4 Å, so the values are of a face that has rearranged, and may no longer end as it was cut.", "The values leave out spin–orbit coupling, which takes the crystal's gap from 4.30 to 3.84 eV, and can move both band edges.", "Another cut of this face gives 1.28 J/m².", "The remaining notes are on the crystal's structure and ground state.", "Without spin–orbit coupling, a wide gap in r²SCAN of an oxide of Bi is typically within about 10% of the measured edge of absorption."]}, "run_times": {"this_property": ["The learned potential PET-OMat, first guess at the structure, which DFT may not use (20 atoms): 12 s on 4 vCPUs (AMD EPYC).", "The learned potential PET-OMat, screening and relaxations of candidate slabs, 3 runs (at most 128 atoms): from 2.5 min (1 face) to 15 min (14 faces) on 16 vCPUs (AMD EPYC), summing to 22 min.", "r²SCAN relaxation in a fixed cell, 8 runs (cell with vacuum): from 76 s (40 atoms, 12 k-points, 6 steps) to 20 min (120 atoms, 6 k-points, 8 steps) on 16 vCPUs, summing to 38 min.", "r²SCAN single point, 7 runs (cell with vacuum): from 16 s (40 atoms, 12 k-points) to 2.0 min (120 atoms, 6 k-points) on 16 vCPUs, summing to 5.7 min.", "r²SCAN single point, 8 runs: from 8 s (20 atoms, 54 k-points) to 78 s (40 atoms, 6 k-points, cell with vacuum) on 4 vCPUs (AMD EPYC), summing to 5.3 min.", "r²SCAN single point with band energies, 4 runs (cell with vacuum): from 36 s (60 atoms, 12 k-points, bands at 22 k-points) to 4.3 min (120 atoms, 6 k-points, bands at 17 k-points) on 16 vCPUs (AMD EPYC), summing to 7.3 min.", "r²SCAN single point with band energies (20 atoms, 36 k-points, bands at 1 k-point): 5 s on 4 vCPUs (AMD EPYC).", "HSE06 single point with band energies (20 atoms, 36 k-points, bands at 3 k-points): 84 s on 16 vCPUs (AMD EPYC).", "HSE06 single point, 4 runs (cell with vacuum): from 2.3 min (40 atoms, 6 k-points) to 27 min (80 atoms, 2 k-points) on 16 vCPUs, summing to 39 min.", "Together these used 31 vCPU-hours.", "These runs were for 4 cuts of its faces together."]}}